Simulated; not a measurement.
{"formula": "RbClO4", "space_group": "F-43m", "property": "infrared spectrum", "method": {"name": "r²SCAN, from the harmonic vibrations at Γ and the Born charges", "program": "dft", "known_error": "In our tests of r²SCAN on 200 measured infrared and Raman lines of 41 crystals, half of the frequencies were within 1.6% and nine in ten within 7%, soft ones worst, but no intensity was compared with a measurement."}, "notes": ["Only a few kinds of bond are examined in naming a mode's motion, so it may also stretch others.", "The lines are at their harmonic, transverse frequencies, and a negative one is imaginary. Stability away from Γ wasn't calculated. Intensities are areas, averaged over directions and for a mole of the formula as it's written. A relative one has the largest as 100, and is null where symmetry forbids the line. Only the main shares of the kinetic energy are given.", "The remaining notes are on the crystal's structure and ground state.", "A real form can lie above another if it is made at high pressure or temperature. DFT can also misrank two forms, as r²SCAN puts rutile above anatase, and hcp Co above bcc.", "The gap in r²SCAN is typically 20 to 30% too narrow, by our tests."], "caution": "Some of these results are doubtful; see the notes after them.", "values": {"infrared_active_lines": 3, "strongest_line_cm-1": null, "as_calculated_for_the_unstable_structure": {"strongest_line_cm-1": 1104, "its_intensity_km_per_mol": 1724, "total_intensity_km_per_mol": 1978, "highest_polar_longitudinal_frequency_cm-1": 1161, "lines": [{"frequency_cm-1": -44, "symmetry": "T1", "relative_intensity": null, "raman_active": false, "kinetic_energy": "O 100%", "motion": "turns ClO₄ groups"}, {"frequency_cm-1": 72, "symmetry": "T2", "relative_intensity": 6, "raman_active": true, "kinetic_energy": "Rb 54%, O 30%, Cl 16%"}, {"frequency_cm-1": 458, "symmetry": "E", "relative_intensity": null, "raman_active": true, "kinetic_energy": "O 100%", "motion": "bends ClO₄ groups"}, {"frequency_cm-1": 622, "symmetry": "T2", "relative_intensity": 9, "raman_active": true, "kinetic_energy": "O 79%, Cl 21%", "motion": "bends ClO₄ groups"}, {"frequency_cm-1": 945, "symmetry": "A1", "relative_intensity": null, "raman_active": true, "kinetic_energy": "O 100%", "motion": "stretches Cl–O symmetrically"}, {"frequency_cm-1": 1104, "symmetry": "T2", "relative_intensity": 100, "raman_active": true, "kinetic_energy": "O 56%, Cl 44%", "motion": "stretches Cl–O antisymmetrically"}]}}, "structure": {"cell": {"a": 7.614}, "sites": [["Rb", "4a", 0, 0, 0], ["Cl", "4b", 0.5, 0.5, 0.5], ["O", "16e", 0.39, 0.39, 0.39]], "relaxed_in": "r²SCAN", "starting_structure": "a calculated one from the Materials Project"}, "ground_state": {"method": "r²SCAN", "program": "dft", "energy_above_hull_meV_per_atom": 53, "magnetic_order": "none"}, "notes_on_the_results": {"notes": ["By symmetry, the optical modes are A1 + E, seen in Raman spectra alone; 3T2, seen in both Raman and infrared spectra; and T1, seen in neither.", "No line or strength counts as a value, since the structure is unstable.", "The Born charges, as means over directions and each element's atoms, are 1.23 for Rb, 3.20 for Cl and −1.11 for O. A line's dipole needn't follow from the mean Born charges, since their principal values run from −1.81 to −0.76 for O. A flat surface's strongest phonon polariton, at which the permittivity is −1, lies at 1142 cm⁻¹.", "An imaginary frequency means that in r²SCAN the crystal would distort along that vibration. Moving the atoms along the vibration at 44i cm⁻¹ would lower the space group to I-4, R3 or Cm, or further, depending on how its components are combined.", "The remaining notes are on the crystal's structure and ground state.", "Another structure of this formula, a measured one (COD 5910290) in space group Pnma, lies 35 meV per atom below the crystal."]}, "run_times": {"this_property": ["r²SCAN DFPT Γ-point phonons, permittivity and Born charges with their ground state (6 atoms, 5×5×5 k-mesh, further k-points of its own for the field's response): 15 s on 4 vCPUs (Intel Xeon)."]}}